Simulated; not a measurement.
{"title": "Selective deposition: binding and first reactions of InCp [(cyclopentadienyl)indium] on amorphous HfO₂ with 6.7 OH per nm²", "notation": "A star marks what is bound to the surface. Cp is cyclopentadienyl.", "series": [{"series": "Selective deposition: InCp [(cyclopentadienyl)indium] on each surface", "what_changes": "the surface"}, {"series": "Selective deposition: each precursor on amorphous HfO₂ with 6.7 OH per nm²", "what_changes": "the precursor"}], "method": {"slab": "The slab was cut from a glass that the learned potential PET-MAD-S 1.6 quenched from the melt, and that r²SCAN+rVV10 relaxed to zero stress. Its lower part is held, and carries three split water molecules. That potential placed the water, and annealed the slab, and r²SCAN+rVV10 then chose among several forms. For this record DFT relaxed all but the 49 held atoms of the slab's 105 (Hf₂₈H₁₄O₆₃), in a periodic cell of 11.05 by 10.82 Å at 92° (1.19 nm²) that is 32.5 Å high.", "dft": "Plane-wave PAW DFT, with a cutoff of 540 eV (around which the plane waves fade out), the Γ point alone, Gaussian smearing of 0.01 eV and a dipole correction. Each gas is one molecule in a box, at the same cutoff. Structures were converged on r²SCAN+rVV10's own forces, to 0.03 eV/Å unless a doubt says otherwise, by our optimiser, in which a learned potential only chooses the next point. Each energy is then a single point with a search for lower electronic states, magnetic ones included. The values in HSE06-D3(BJ), optB88-vdW, rev-vdW-DF2 and ωB97M-V are such single points on r²SCAN+rVV10's structures, and not those methods' own minima or saddles.", "search_for_poses": "Poses of the whole molecule were proposed by the learned potential PET-MAD-S 1.6.0 and another learned potential, from 240 starts and by brief heating. DFT relaxed 7 of the lowest. The bound state is the lowest that stayed whole, of those and of the reactions' own starts, and a lower one may exist.", "search_for_reactions": "The sorts of reaction were chosen by rule, from the molecule's groups and the face's sites. Each was searched with the potential PET-MAD (PET-MAD-S 1.6, learned from r²SCAN without spin), with D3(BJ) added, from many docked starts at a few sites of each kind and from the lowest poses, by climbing from half-made bonds and by driving them. A second search with a learned potential proposed further paths. DFT followed the likeliest paths of the likeliest sorts, going by their tops and by how firmly their products are held. A product is its own path's, and a lower one may lie at another site. A saddle has a negative curvature in DFT, and was followed down on both sides. No barrier was searched for between the gas, the bound state and a path's own start. A lower path, or another reaction altogether, may exist.", "warnings": "The optimiser's points go through the program's interface for dynamics, which can warn of a trajectory's energy whenever the search jumps to an unrelated structure. A real change of electronic state at a given structure shows against its single point, and is then listed as a doubt.", "states": "All of these are r²SCAN+rVV10's, unless a key names another method. An atom's number is its place in the cell, and a bonded neighbour is any atom within about 1.3 times the sum of the covalent radii, which at a saddle can be a mere contact. Energies count from the surface before the step, with any arriving gas far away. An imaginary wavenumber is from DFT's curvature along a direction that the optimiser's model gave, so its size is a lower limit. A slab's gap and edges are those of the whole thin slab at its k-points, surface states and underside included, so they aren't the material's own. Where a molecule has no bound empty level, its LUMO is a state of its box. The dipole is the whole cell's, and is positive where its positive end is on top. Lists of vibrations hold the other atoms still, and so can give a smaller imaginary one. Positions are those of the molecule and the atoms that hold it, with the vacuum along +z."}, "known_errors": ["This method's transition states missed our check against measurements: r²SCAN+rVV10 put 18 of 19, mostly of small molecules on silicon and metals, lower against the gas than experiments do, and was off by 0.38 eV on average (76% of their mean size, or 3.7 decades in a rate at 250 °C), and rev-vdW-DF2 by 0.30 eV (59%). A second check judged r²SCAN+rVV10's mean errors by pass marks that we fixed beforehand. Its measurements are mostly of small molecules, and its desorptions mostly of weakly bound ones, near 200 K. The 55 free-energy barriers to desorption from metals were 22% off, mostly too high, which passes, but is no better than guessing one value for all (rev-vdW-DF2 was 30% off, mostly too low, and misses). Without Au and Ag r²SCAN+rVV10's error is 32%, which would miss. The 31 on bare oxides and graphite were 18% off, which passes (rev-vdW-DF2 was 29% off, and misses). The 20 prefactors of desorption were 1.5 decades off, mostly too high, which only just passes, but is no better than guessing one value for all. The 16 free-energy barriers to a first reaction on metals were 26% off, mostly too low, which misses (rev-vdW-DF2 was 26% off, mostly too low, and misses). The 14 free-energy barriers to a layer's decomposition on metals were 51% off, mostly too high, which misses, and is no better than guessing one value for all (rev-vdW-DF2 was 50% off, and misses). The worst was four times too high, in a perfect layer that left its fragments no free site, and 3 more layers gave no value. The 10 chances that a precursor reacts at a collision were 4.2 decades off, too high in 8, which misses, and is no better than guessing one value for all (rev-vdW-DF2 was 4.0 decades off, too high in 8, and misses). About half of those references are our estimates from the dose that saturates a face, whereas the calculation is for its best site. The 12 chances that H₂ or CH₄ reacts at a collision with a metal were 1.6 decades off, too high in 12, which passes (rev-vdW-DF2 was 1.0 decades off, too high in 10, and passes). The 43 full layers' densities were 27% off, which misses. On metals the outcome was right for 42 of 43 molecules that react on heating, and 18 of 27 that leave whole, which misses. Another 5 of its slowest cases hadn't ended. No rate was checked for a precursor of Mo, Ru or Hf, on a native oxide, or for any precursor on a layer.", "In r²SCAN+rVV10, 39 bound states moved by 0.02 eV on average (1% of the binding), and by 0.2 eV at most. The tops of 34 fastest reactions moved by 0.11 eV (11% of the barrier): four were lower by 0.1 to 0.5 eV, and three were higher, the worst by 0.8 and 1.2 eV. Once a slower reaction's top fell by 0.5 eV, which made it the fastest. Both searches share their potentials and their rules for sites, so they can miss the same path.", "Outside the rates, energies are electronic ones, extrapolated to no smearing, with no zero-point, thermal or entropy terms and no spin–orbit coupling. They hold for this slab and coverage, and the slab's size wasn't varied for this case.", "The face is one ideal slab, without steps, defects or impurities other than any that its description names, and it carries one such molecule in each cell.", "These are calculated steps on ideal slabs, and no forecast of whether or where a film grows, even where the methods agree. A rule that we built on such steps called 22 of 50 published cases of selective deposition rightly (44%), where always saying “no selectivity” gets 25."], "doubts": ["This is one patch of 1.2 nm² of one glass, whose sites differ from each other and from other patches'."], "binding": {"value": {"quantity": "adsorption energy, which is negative where it binds. With its sign turned it's the barrier to desorption, if none lies in the way of adsorption", "eV": {"r²SCAN+rVV10": -0.86, "HSE06-D3(BJ)": -1.03, "optB88-vdW": -0.94, "rev-vdW-DF2": -0.71, "ωB97M-V": -0.96}, "agreement": "The slab's 5 methods with dispersion agree on the sign, and span 0.32 eV, or 37% of r²SCAN+rVV10's value."}, "relaxed_poses_above_the_lowest_in_r²SCAN+rVV10_eV": "0.00, 0.00, 0.00, 0.05, 0.08, 0.08, 0.38. These are the relaxations' own energies, before any search for a lower magnetic state.", "held_by": "no bond or hydrogen bond, going by distances", "shortest_distances_Å": {"its In to the face's Hf": 3.91}, "its_most_stretched_bond": "In–C, by 5%", "states": {"the surface alone": {"bonded_neighbours_Å": {"Hf62": "O42 1.99, O78 2.00, O61 2.01, O80 2.12, O53 2.16, O54 2.20", "O78": "Hf62 2.00, Hf79 2.15, Hf84 2.16"}, "bader_charges_e": {"Hf62": 2.65, "O78": -1.35}, "gap_eV": {"r²SCAN+rVV10": 4.29, "HSE06-D3(BJ)": 5.31}, "band_edges_from_the_vacuum_eV": {"r²SCAN+rVV10": {"highest_filled": -5.69, "lowest_empty": -1.4}, "HSE06-D3(BJ)": {"highest_filled": -6.39, "lowest_empty": -1.07}}, "dipole_e_Å": 0.45}, "the free molecule": {"bonded_neighbours_Å": {"In106": "C107 2.61, C108 2.61, C111 2.61, C109 2.61, C110 2.61"}, "bader_charges_e": {"In106": 0.52}, "homo_lumo_gap_eV": {"r²SCAN+rVV10": 4.89, "HSE06-D3(BJ)": 5.29}}, "the bound molecule": {"bonded_neighbours_Å": {"Hf62": "O42 1.99, O61 2.01, O78 2.01, O80 2.13, O53 2.15, O54 2.20", "O78": "Hf62 2.01, Hf79 2.16, Hf84 2.17", "In106": "C108 2.63, C107 2.67, C109 2.67, C111 2.72, C110 2.73"}, "bader_charges_e": {"Hf62": 2.65, "O78": -1.36, "In106": 0.62, "sum over the atoms from the gas": 0.03}, "gap_eV": {"r²SCAN+rVV10": 4.2, "HSE06-D3(BJ)": 4.97}, "dipole_e_Å": 0.33}}, "vibrations": {"method": "r²SCAN+rVV10, harmonic, with imaginary wavenumbers written as negative", "moving_atoms": "C5H5In", "zero_point_energy_less_the_reactants_eV": 0.01, "wavenumbers_per_cm": [3222, 3208, 3203, 3184, 3183, 1457, 1453, 1374, 1372, 1278, 1140, 1078, 1070, 1029, 1021, 909, 885, 854, 853, 813, 779, 757, 613, 612, 231, 189, 183, 86, 66, 52, 40, 32, 17]}, "positions_Å": "O42 10.30 5.04 12.59; O53 10.97 3.16 14.23; O54 11.44 6.87 13.92; O61 8.28 4.71 14.78; Hf62 10.23 5.15 14.58; O78 11.80 5.05 15.83; Hf79 12.91 3.33 15.17; O80 9.48 6.83 15.64; Hf84 12.98 6.81 15.37; In106 10.22 5.56 18.47; C107 9.33 3.22 17.55; C108 8.19 3.96 17.96; C109 8.22 4.03 19.38; C110 9.37 3.35 19.83; C111 10.06 2.85 18.70; H112 9.56 2.94 16.53; H113 7.43 4.36 17.30; H114 7.51 4.55 20.01; H115 9.67 3.23 20.86; H116 10.96 2.26 18.72"}, "reactions": [{"sort": "exchange of its C₅H₅ with the face's O–H", "equation": "O–H* + InCp → O–In* + CpH", "reacting_bonds": {"where_the_path's_search_began": "at an OH bonded to two Hf, with that group's own hydrogen", "bonds_to_form": ["H99–C108", "In106–O72"], "bonds_to_break": ["O72–H99"], "bonds_free_to_break_or_stay": ["In106–C107", "In106–C108", "In106–C109", "In106–C110", "In106–C111"]}, "outcome": "Two saddles were found on the path.", "values": [{"quantity": "barrier, from the bound molecule to the highest saddle", "eV": {"r²SCAN+rVV10": 0.76, "HSE06-D3(BJ)": 0.94, "optB88-vdW": 0.8, "rev-vdW-DF2": 0.71, "ωB97M-V": 1.12}, "agreement": "The slab's 5 methods with dispersion span 0.41 eV, or 54% of r²SCAN+rVV10's value."}, {"quantity": "energy of the highest saddle, from the reactants apart", "eV": {"r²SCAN+rVV10": -0.1, "HSE06-D3(BJ)": -0.08, "optB88-vdW": -0.14, "rev-vdW-DF2": 0.0, "ωB97M-V": 0.16}, "agreement": "The slab's 5 methods with dispersion disagree on the sign, and span 0.30 eV, or 300% of r²SCAN+rVV10's value."}, {"quantity": "reaction energy with all the products on the surface, from the reactants apart", "eV": {"r²SCAN+rVV10": -0.66, "HSE06-D3(BJ)": -0.69, "optB88-vdW": -0.73, "rev-vdW-DF2": -0.53, "ωB97M-V": -0.68}, "agreement": "The slab's 5 methods with dispersion agree on the sign, and span 0.20 eV, or 30% of r²SCAN+rVV10's value."}, {"quantity": "reaction energy with the by-product in the gas, from the reactants apart", "eV": {"r²SCAN+rVV10": -0.19, "HSE06-D3(BJ)": -0.17, "optB88-vdW": -0.25, "rev-vdW-DF2": -0.13, "ωB97M-V": -0.21}, "agreement": "The slab's 5 methods with dispersion agree on the sign, and span 0.12 eV, or 63% of r²SCAN+rVV10's value."}, {"quantity": "desorption energy of the by-product, which includes the surface's relaxation afterwards, with no barrier searched for", "eV": {"r²SCAN+rVV10": 0.48, "HSE06-D3(BJ)": 0.52, "optB88-vdW": 0.49, "rev-vdW-DF2": 0.4, "ωB97M-V": 0.47}, "agreement": "The slab's 5 methods with dispersion agree on the sign, and span 0.12 eV, or 25% of r²SCAN+rVV10's value."}], "states": [{"state": "the path's start", "is": "a minimum", "energy_eV": -0.72, "lengths_Å": {"H99–C108": 4.49, "In106–O72": 3.89, "O72–H99": 0.96, "In106–C107": 2.62, "In106–C108": 2.62, "In106–C109": 2.64, "In106–C110": 2.64, "In106–C111": 2.63}, "bonded_neighbours_Å": {"O72": "H99 0.96, Hf74 2.13, Hf55 2.21", "H99": "O72 0.96", "In106": "C107 2.62, C108 2.62, C111 2.63, C109 2.64, C110 2.64", "C107": "H112 1.08, C111 1.42, C108 1.42, In106 2.62", "C108": "H113 1.08, C109 1.42, C107 1.42, In106 2.62", "C109": "H114 1.08, C110 1.41, C108 1.42, In106 2.64", "C110": "H115 1.08, C109 1.41, C111 1.42, In106 2.64", "C111": "H116 1.08, C110 1.42, C107 1.42, In106 2.63"}, "bader_charges_e": {"O72": -1.31, "H99": 0.59, "In106": 0.54, "C107": -0.14, "C108": -0.14, "C109": -0.13, "C110": -0.13, "C111": -0.14, "sum over the atoms from the gas": 0.04}, "gap_eV": {"r²SCAN+rVV10": 4.17, "HSE06-D3(BJ)": 4.8}, "dipole_e_Å": 0.34}, {"state": "saddle 1", "is": "a saddle", "energy_eV": -0.37, "lengths_Å": {"H99–C108": 2.19, "In106–O72": 3.54, "O72–H99": 0.97, "In106–C107": 2.62, "In106–C108": 3.03, "In106–C109": 3.27, "In106–C110": 3.03, "In106–C111": 2.6}, "angles_deg": {"O72–H99–C108": 168, "In106–C108–H99": 69, "H99–O72–In106": 51, "C107–In106–O72": 84, "C108–In106–O72": 57, "C109–In106–O72": 57, "C110–In106–O72": 81, "C111–In106–O72": 100}, "imaginary_wavenumber_per_cm": 41, "bonded_neighbours_Å": {"O72": "H99 0.97, Hf74 2.11, Hf55 2.19", "H99": "O72 0.97", "In106": "O103 2.44, C111 2.60, C107 2.62, Hf71 3.49", "C107": "H112 1.08, C108 1.41, C111 1.42, In106 2.62", "C108": "H113 1.08, C107 1.41, C109 1.42", "C109": "H114 1.08, C110 1.41, C108 1.42", "C110": "H115 1.08, C109 1.41, C111 1.42", "C111": "H116 1.08, C110 1.42, C107 1.42, In106 2.60"}, "bader_charges_e": {"O72": -1.34, "H99": 0.6, "In106": 0.67, "C107": -0.15, "C108": -0.14, "C109": -0.12, "C110": -0.1, "C111": -0.16}, "gap_eV": {"r²SCAN+rVV10": 3.26, "HSE06-D3(BJ)": 3.96}, "dipole_e_Å": 0.12, "other_bonds_since_the_reactants": "Hf71–In106 and O103–In106 formed"}, {"state": "intermediate 1", "is": "a minimum", "energy_eV": -0.39, "lengths_Å": {"H99–C108": 2.07, "In106–O72": 3.46, "O72–H99": 0.98, "In106–C107": 2.59, "In106–C108": 3.23, "In106–C109": 3.65, "In106–C110": 3.38, "In106–C111": 2.7}, "other_bonds_since_the_reactants": "Hf71–In106 and O103–In106 formed"}, {"state": "saddle 2", "is": "a saddle", "energy_eV": -0.1, "lengths_Å": {"H99–C108": 1.39, "In106–O72": 2.46, "O72–H99": 1.24, "In106–C107": 2.92, "In106–C108": 3.5, "In106–C109": 4.02, "In106–C110": 3.79, "In106–C111": 3.09}, "angles_deg": {"O72–H99–C108": 174, "In106–C108–H99": 46, "H99–O72–In106": 89, "C107–In106–O72": 71, "C108–In106–O72": 49, "C109–In106–O72": 55, "C110–In106–O72": 75, "C111–In106–O72": 87}, "imaginary_wavenumber_per_cm": 1007, "bonded_neighbours_Å": {"O72": "H99 1.24, Hf74 2.08, Hf55 2.17, In106 2.46", "H99": "O72 1.24, C108 1.39", "In106": "O103 2.35, O72 2.46", "C107": "H112 1.08, C111 1.39, C108 1.44", "C108": "H113 1.09, H99 1.39, C109 1.44, C107 1.44", "C109": "H114 1.08, C110 1.38, C108 1.44", "C110": "H115 1.08, C109 1.38, C111 1.43", "C111": "H116 1.08, C107 1.39, C110 1.43"}, "bader_charges_e": {"O72": -1.32, "H99": 0.45, "In106": 0.71, "C107": -0.12, "C108": -0.19, "C109": -0.07, "C110": -0.1, "C111": -0.09}, "gap_eV": {"r²SCAN+rVV10": 3.5, "HSE06-D3(BJ)": 4.22}, "dipole_e_Å": 0.13, "other_bonds_since_the_reactants": "O103–In106 formed"}, {"state": "the path's end", "is": "a minimum", "energy_eV": -0.66, "lengths_Å": {"H99–C108": 1.1, "In106–O72": 2.24, "O72–H99": 2.39, "In106–C107": 3.43, "In106–C108": 4.02, "In106–C109": 4.51, "In106–C110": 4.31, "In106–C111": 3.64}, "bonded_neighbours_Å": {"O72": "Hf74 2.03, Hf55 2.11, In106 2.24", "H99": "C108 1.10", "In106": "O72 2.24, O103 2.38", "C107": "H112 1.08, C111 1.35, C108 1.49", "C108": "H113 1.10, H99 1.10, C107 1.49, C109 1.49", "C109": "H114 1.08, C110 1.35, C108 1.49", "C110": "H115 1.08, C109 1.35, C111 1.46", "C111": "H116 1.08, C107 1.35, C110 1.46"}, "bader_charges_e": {"O72": -1.35, "H99": 0.1, "In106": 0.74, "C107": -0.06, "C108": 0.0, "C109": -0.06, "C110": -0.06, "C111": -0.05}, "gap_eV": {"r²SCAN+rVV10": 3.56, "HSE06-D3(BJ)": 4.24}, "dipole_e_Å": 0.69, "other_bonds_since_the_reactants": "O103–In106 formed"}, {"state": "the surface after the step", "is": "a minimum", "lengths_Å": {"In106–O72": 2.24}, "bonded_neighbours_Å": {"O72": "Hf74 2.02, Hf55 2.09, In106 2.24", "In106": "O72 2.24, O103 2.49"}, "bader_charges_e": {"O72": -1.34, "In106": 0.75}, "gap_eV": {"r²SCAN+rVV10": 4.29, "HSE06-D3(BJ)": 4.91}, "band_edges_from_the_vacuum_eV": {"r²SCAN+rVV10": {"highest_filled": -5.61, "lowest_empty": -1.32}, "HSE06-D3(BJ)": {"highest_filled": -5.91, "lowest_empty": -0.99}}, "dipole_e_Å": 0.52, "other_bonds_since_the_reactants": "O103–In106 formed"}, {"state": "the leaving gas", "is": "a molecule of C₅H₆", "lengths_Å": {"H99–C108": 1.1}, "bonded_neighbours_Å": {"H99": "C108 1.10", "C107": "H112 1.08, C111 1.35, C108 1.50", "C108": "H99 1.10, H113 1.10, C109 1.50, C107 1.50", "C109": "H114 1.08, C110 1.35, C108 1.50", "C110": "H115 1.08, C109 1.35, C111 1.46", "C111": "H116 1.08, C107 1.35, C110 1.46"}, "bader_charges_e": {"H99": 0.03, "C107": -0.05, "C108": 0.02, "C109": -0.05, "C110": -0.04, "C111": -0.04}, "homo_lumo_gap_eV": {"r²SCAN+rVV10": 4.15, "HSE06-D3(BJ)": 5.0}}], "vibrations_at_its_top": {"method": "r²SCAN+rVV10, harmonic, with imaginary wavenumbers written as negative", "moving_atoms": "C5H7InO2", "zero_point_energy_less_the_reactants_eV": -0.1, "wavenumbers_per_cm": [3536, 3208, 3198, 3186, 3175, 3131, 1501, 1463, 1413, 1360, 1320, 1277, 1142, 1132, 1082, 1075, 1017, 1002, 926, 901, 850, 843, 839, 792, 755, 738, 670, 667, 614, 570, 480, 436, 329, 284, 239, 196, 170, 133, 108, 66, 54, 46, 31, 24, -1018]}, "positions_Å": {"saddle 2": "Hf55 4.18 4.66 16.73; O72 5.07 2.85 17.55; Hf74 4.93 1.38 16.08; H99 4.75 2.64 18.73; O103 5.23 5.45 18.38; In106 7.08 4.01 18.35; C107 5.86 2.60 20.59; C108 4.53 2.36 20.08; C109 3.74 3.48 20.52; C110 4.57 4.39 21.15; C111 5.88 3.85 21.19; H112 6.68 1.89 20.53; H113 4.12 1.37 19.95; H114 2.68 3.60 20.34; H115 4.27 5.35 21.56; H116 6.75 4.32 21.64", "the surface after the step": "Hf55 4.16 4.68 16.76; O72 5.10 2.93 17.42; Hf74 4.92 1.43 16.08; O103 5.26 5.50 18.36; In106 7.08 3.88 17.86"}}, {"sort": "scission of its In–C₅H₅ bond", "equation": "InCp → In* + C₅H₅*", "reacting_bonds": {"where_the_path's_search_began": "with the molecule's In brought to an OH bonded to one Hf, and its C to a Hf atom bonded to six O", "bonds_to_form": ["In106–O100", "C108–Hf73"], "bonds_to_break": ["In106–C107", "In106–C108", "In106–C109", "In106–C110", "In106–C111"]}, "outcome": "One saddle was found on the path.", "values": [{"quantity": "barrier, from the bound molecule to the highest saddle", "eV": {"r²SCAN+rVV10": 0.66, "HSE06-D3(BJ)": 0.62, "optB88-vdW": 0.63, "rev-vdW-DF2": 0.65, "ωB97M-V": 0.72}, "agreement": "The slab's 5 methods with dispersion span 0.10 eV, or 15% of r²SCAN+rVV10's value."}, {"quantity": "energy of the highest saddle, from the reactants apart", "eV": {"r²SCAN+rVV10": -0.2, "HSE06-D3(BJ)": -0.41, "optB88-vdW": -0.31, "rev-vdW-DF2": -0.06, "ωB97M-V": -0.23}, "agreement": "The slab's 5 methods with dispersion agree on the sign, and span 0.35 eV, or 175% of r²SCAN+rVV10's value."}, {"quantity": "reaction energy with all the products on the surface, from the reactants apart", "eV": {"r²SCAN+rVV10": -0.36, "HSE06-D3(BJ)": -0.54, "optB88-vdW": -0.4, "rev-vdW-DF2": -0.14, "ωB97M-V": -0.44}, "agreement": "The slab's 5 methods with dispersion agree on the sign, and span 0.40 eV, or 111% of r²SCAN+rVV10's value."}], "notes": ["HSE06-D3(BJ)'s values are less sure, since the program warned of the saddle and the path's end (dispersion reference change)."], "states": [{"state": "the saddle", "is": "a saddle", "energy_eV": -0.2, "lengths_Å": {"In106–O100": 2.55, "C108–Hf73": 2.66, "In106–C107": 2.85, "In106–C108": 3.72, "In106–C109": 4.18, "In106–C110": 3.73, "In106–C111": 2.88}, "angles_deg": {"C107–In106–O100": 107, "C108–In106–O100": 105, "C109–In106–O100": 122, "C110–In106–O100": 140, "C111–In106–O100": 135, "In106–C108–Hf73": 72}, "imaginary_wavenumber_per_cm": 26, "bonded_neighbours_Å": {"Hf73": "O59 2.01, O63 2.05, O76 2.07, O77 2.13, O66 2.22, O67 2.32, C108 2.66", "O100": "H101 0.98, Hf71 2.06, In106 2.55", "In106": "O100 2.55, Hf69 3.51", "C107": "H112 1.08, C111 1.41, C108 1.43", "C108": "H113 1.09, C109 1.41, C107 1.43, Hf73 2.66", "C109": "H114 1.08, C110 1.40, C108 1.41", "C110": "H115 1.08, C109 1.40, C111 1.41", "C111": "H116 1.08, C110 1.41, C107 1.41"}, "bader_charges_e": {"Hf73": 2.67, "O100": -1.31, "In106": 0.73, "C107": -0.17, "C108": -0.24, "C109": -0.06, "C110": -0.06, "C111": -0.12, "sum over the atoms from the gas": 0.06}, "gap_eV": {"r²SCAN+rVV10": 2.45, "HSE06-D3(BJ)": 3.01}, "dipole_e_Å": 0.44, "other_bonds_since_the_reactants": "Hf69–In106 formed"}, {"state": "the path's end", "is": "a minimum", "energy_eV": -0.36, "lengths_Å": {"In106–O100": 2.27, "C108–Hf73": 2.52, "In106–C107": 3.75, "In106–C108": 5.08, "In106–C109": 5.31, "In106–C110": 4.89, "In106–C111": 3.61}, "bonded_neighbours_Å": {"Hf73": "O76 2.04, O59 2.06, O63 2.08, O77 2.14, O66 2.23, O67 2.39, C108 2.52", "O100": "H101 0.98, Hf71 2.07, In106 2.27", "In106": "O100 2.27, O80 2.42", "C107": "H112 1.08, C111 1.40, C108 1.43", "C108": "H113 1.08, C109 1.43, C107 1.43, Hf73 2.52", "C109": "H114 1.09, C110 1.39, C108 1.43", "C110": "H115 1.08, C109 1.39, C111 1.41", "C111": "H116 1.08, C107 1.40, C110 1.41"}, "bader_charges_e": {"Hf73": 2.68, "O100": -1.32, "In106": 0.78, "C107": -0.14, "C108": -0.27, "C109": -0.1, "C110": -0.06, "C111": -0.07, "sum over the atoms from the gas": 0.05}, "gap_eV": {"r²SCAN+rVV10": 2.58, "HSE06-D3(BJ)": 3.21}, "dipole_e_Å": 0.37, "other_bonds_since_the_reactants": "O80–In106 formed"}]}], "rates": {"about": "Rates are by transition-state theory, from each named method's energies on r²SCAN+rVV10's structures, with a value for each temperature. The spread is the range of the methods' logarithms. rev-vdW-DF2 and optB88-vdW are close kin, so their agreement shows little. Gases are ideal, with their translation, rigid rotation, symmetry number and spin. Calculated vibrations are r²SCAN+rVV10's harmonic ones, of the whole molecule and of the surface's light atoms that it engages. A small imaginary one counts as real, and any under 50 cm⁻¹ is raised to that. Estimated vibrations come from a rule of ours, which turns a gas's rigid motions into soft vibrations and is fitted to calculated ones, so their prefactors are only typical ones. On 919 calculated states, most of them outside that fit, it misses the free energy's thermal part by 12% on average (about 13-fold in a rate at 280 °C), and by far more with bulky ligands, so it's shifted to match a like calculated state where there is one. Every site is taken to cover 0.2 nm², to match the calculated one, to ignore its neighbours and to trap each molecule that strikes it while it's empty. Desorption follows from that by detailed balance. “At once” marks a constant over kT/h, about 10¹³ s⁻¹, where this theory fails and no spread is given. A reaction's rate is how fast an unreacted site is converted for good, if that were its only reaction. A product can fall back until its by-product leaves, or until a further step uses it up, which is assumed to take a second. Only the time that a site spends unreacted is counted, so a rate can exceed that step's. The rate includes the wait for a molecule, so it can't exceed the collisions, and methods that all reach that limit may still differ on the barrier. Tunnelling, other conformers and a weakly bound molecule's free gliding are left out, so the spread isn't the whole error. These are single steps on an ideal face, and not rates of growth.", "celsius": [150, 250, 350, 450], "gas_pressure_Pa": 10, "log10_collisions_with_a_site_per_second": [4.3, 4.2, 4.2, 4.2], "the_whole_molecule": {"vibrations": "calculated", "entropy_of_adsorption_J_per_mol_K_at_250_C_and_1_bar": -151, "desorption": {"log10_prefactor_per_second_at_250_C": 15.9, "arrhenius_activation_energy_eV_at_250_C": {"r²SCAN+rVV10": 0.75, "rev-vdW-DF2": 0.6, "optB88-vdW": 0.83, "HSE06-D3(BJ)": 0.92, "ωB97M-V": 0.85}, "log10_rate_constant_per_second": {"r²SCAN+rVV10": [6.9, 8.7, 9.8, 10.6], "rev-vdW-DF2": [8.7, 10.1, 11.0, 11.6], "optB88-vdW": [6.0, 7.9, 9.2, 10.1], "HSE06-D3(BJ)": [4.9, 7.0, 8.5, 9.4], "ωB97M-V": [5.8, 7.7, 9.0, 9.9], "spread": [3.8, 3.1, 2.5, 2.2]}}, "log10_share_of_sites_taken_if_it_did_not_react": {"r²SCAN+rVV10": [-2.6, -4.4, -5.6, -6.4], "rev-vdW-DF2": [-4.4, -5.8, -6.8, -7.5], "optB88-vdW": [-1.7, -3.7, -5.0, -5.9], "HSE06-D3(BJ)": [-0.7, -2.8, -4.3, -5.3], "ωB97M-V": [-1.5, -3.5, -4.8, -5.8], "spread": [3.7, 3.0, 2.5, 2.2]}}, "reactions": [{"equation": "O–H* + InCp → O–In* + CpH", "vibrations": "calculated", "over_its_transition_state_from_the_bound_molecule": {"log10_prefactor_per_second_at_250_C": 11.9, "arrhenius_activation_energy_eV_at_250_C": {"r²SCAN+rVV10": 0.62, "rev-vdW-DF2": 0.57, "optB88-vdW": 0.66, "HSE06-D3(BJ)": 0.81, "ωB97M-V": 0.98}, "log10_rate_constant_per_second": {"r²SCAN+rVV10": [4.6, 6.0, 6.9, 7.6], "rev-vdW-DF2": [5.1, 6.4, 7.3, 7.9], "optB88-vdW": [4.1, 5.6, 6.6, 7.3], "HSE06-D3(BJ)": [2.3, 4.1, 5.4, 6.3], "ωB97M-V": [0.3, 2.5, 4.0, 5.1], "spread": [4.8, 3.9, 3.3, 2.8]}}, "log10_reverse_rate_constant_per_second": {"r²SCAN+rVV10": [7.1, 8.1, 8.7, 9.2], "rev-vdW-DF2": [7.4, 8.3, 9.0, 9.4], "optB88-vdW": [6.7, 7.8, 8.5, 9.0], "HSE06-D3(BJ)": [6.5, 7.6, 8.3, 8.9], "ωB97M-V": [3.8, 5.4, 6.5, 7.3], "spread": [3.6, 2.9, 2.5, 2.1]}, "desorption_of_its_by_product": {"log10_prefactor_per_second_at_250_C": 16.0, "arrhenius_activation_energy_eV_at_250_C": {"r²SCAN+rVV10": 0.36, "optB88-vdW": 0.38, "HSE06-D3(BJ)": 0.41, "ωB97M-V": 0.36}, "log10_rate_constant_per_second": {"r²SCAN+rVV10": [11.6, 12.5, 13.0, "at once"], "rev-vdW-DF2": [12.5, "at once", "at once", "at once"], "optB88-vdW": [11.5, 12.4, 12.9, "at once"], "HSE06-D3(BJ)": [11.1, 12.0, 12.7, 13.1], "ωB97M-V": [11.7, 12.5, 13.1, "at once"], "spread": [1.4, null, null, null]}}, "log10_chance_that_a_colliding_molecule_reacts_before_it_leaves": {"r²SCAN+rVV10": [-2.4, -2.7, -2.9, -3.0], "rev-vdW-DF2": [-3.6, -3.7, -3.7, -3.7], "optB88-vdW": [-1.9, -2.3, -2.6, -2.7], "HSE06-D3(BJ)": [-2.6, -2.9, -3.1, -3.2], "ωB97M-V": [-5.5, -5.2, -5.0, -4.9], "spread": [3.6, 2.9, 2.4, 2.2]}, "log10_rate_per_site_per_second_if_it_were_the_only_reaction": {"r²SCAN+rVV10": [1.9, 1.5, 1.3, 1.2], "rev-vdW-DF2": [0.7, 0.5, 0.5, 0.4], "optB88-vdW": [2.3, 1.9, 1.6, 1.4], "HSE06-D3(BJ)": [1.6, 1.3, 1.1, 1.0], "ωB97M-V": [-1.3, -1.0, -0.8, -0.7], "spread": [3.6, 2.9, 2.4, 2.1]}}, {"equation": "InCp → In* + C₅H₅*", "note": "By r²SCAN+rVV10 at 150 °C its product mostly falls back, so its rate rests on the assumed further step, and would be higher if that is quicker.", "vibrations": "calculated and estimated", "over_its_transition_state_from_the_bound_molecule": {"log10_prefactor_per_second_at_250_C": 11.9, "log10_rate_constant_per_second": {"r²SCAN+rVV10": [5.0, 6.3, 7.2, 7.9], "rev-vdW-DF2": [5.1, 6.4, 7.3, 7.9], "optB88-vdW": [5.4, 6.7, 7.5, 8.1], "HSE06-D3(BJ)": [5.5, 6.8, 7.6, 8.2], "ωB97M-V": [4.3, 5.8, 6.7, 7.5], "spread": [1.2, 1.0, 0.9, 0.7]}}, "log10_rate_per_site_per_second_if_it_were_the_only_reaction": {"r²SCAN+rVV10": [-8.3, -9.2, -9.8, -10.3], "rev-vdW-DF2": [-10.9, -11.3, -11.6, -11.8], "optB88-vdW": [-7.8, -8.9, -9.5, -10.0], "HSE06-D3(BJ)": [-6.2, -7.5, -8.4, -9.0], "ωB97M-V": [-7.4, -8.5, -9.2, -9.8], "spread": [4.7, 3.8, 3.2, 2.8]}}]}, "run_times": ["placing of the adsorbate's starts, by geometry alone: 4 s on 4 vCPUs (AMD EPYC).", "relaxations with a learned potential, and not DFT, 2 runs (116 atoms): 2 to 48 s each on one shared H100.", "anneals by molecular dynamics, and relaxations with a learned potential, and not DFT, 3 runs (105 to 116 atoms): 26 to 79 s each on one shared H100.", "search for poses with the learned potential PET-MAD-S 1.6.0 and D3 (116 atoms): 1,908 s on 16 vCPUs (AMD EPYC).", "r²SCAN+rVV10 relaxation, with the learned potential PET-MAD choosing the steps, 14 runs (105 to 116 atoms): 42 to 567 s each on 16 vCPUs (AMD EPYC, Intel Xeon).", "r²SCAN+rVV10 single point, with a search for lower electronic states, 17 runs (105 to 116 atoms): 84 to 599 s each on 16 vCPUs (AMD EPYC, Intel Xeon).", "r²SCAN+rVV10 relaxation of a molecule in the DFT code, with the learned potential PET-MAD choosing the steps, 2 runs (11 atoms): 45 to 48 s each on 8 vCPUs (Intel Xeon).", "r²SCAN+rVV10 single point of a molecule in the DFT code, with a search for lower electronic states, 2 runs (11 atoms): 34 to 60 s each on 8 vCPUs (AMD EPYC, Intel Xeon).", "search for the step's paths with the learned potential PET-MAD and D3(BJ), 2 runs (116 atoms): 3,808 to 13,024 s each on 16 vCPUs (AMD EPYC, Intel Xeon).", "first guesses at the step's saddles with the learned potential PET-MAD and D3(BJ), 2 runs (116 atoms): 398 to 498 s each on 16 vCPUs (AMD EPYC, Intel Xeon).", "searches for saddles and their ends with a learned potential, and not DFT, 6 runs (116 atoms): 21 to 252 s each on one shared H100.", "turning groups about their bonds, with no energies, 2 runs: 3 to 4 s each on 4 vCPUs (AMD EPYC, Intel Xeon).", "checks of the proposed structures with the learned potential PET-MAD and D3(BJ), 2 runs (116 atoms): 223 to 336 s each on 8 vCPUs (AMD EPYC).", "r²SCAN+rVV10 search for saddles and their ends in the DFT code, with the learned potential PET-MAD choosing the steps, 2 runs (116 atoms): 736 to 1,254 s each on 32 vCPUs (AMD EPYC, Intel Xeon).", "rev-vdW-DF2 single point of a molecule in the DFT code, with a search for lower electronic states, 2 runs (11 atoms): 32 to 93 s each on 8 vCPUs (AMD EPYC, Intel Xeon).", "optB88-vdW single point of a molecule in the DFT code, with a search for lower electronic states, 2 runs (11 atoms): 33 to 98 s each on 8 vCPUs (AMD EPYC, Intel Xeon).", "HSE06-D3(BJ) single point of a molecule in the DFT code, with a search for lower electronic states, 2 runs (11 atoms): 39 to 131 s each on 8 vCPUs (AMD EPYC, Intel Xeon).", "ωB97M-V single point of a molecule in the DFT code, with a search for lower electronic states, 2 runs (11 atoms): 68 to 329 s each on 8 vCPUs (AMD EPYC, Intel Xeon).", "rev-vdW-DF2 single point, with a search for lower electronic states, 2 runs (105 to 116 atoms): 45 to 230 s each on 16 vCPUs (AMD EPYC, Intel Xeon).", "optB88-vdW single point, with a search for lower electronic states, 2 runs (105 to 116 atoms): 53 to 176 s each on 16 vCPUs (AMD EPYC, Intel Xeon).", "HSE06-D3(BJ) single point, with a search for lower electronic states (105 atoms): 22 s on one H200.", "ωB97M-V single point, with a search for lower electronic states (105 atoms): 43 s on one H200.", "rev-vdW-DF2 single points on 3 structures in the DFT code, with a search for lower electronic states (116 atoms): 389 s on 16 vCPUs (Intel Xeon).", "optB88-vdW single points on 3 structures in the DFT code, with a search for lower electronic states (116 atoms): 339 s on 16 vCPUs (AMD EPYC).", "HSE06-D3(BJ) single points on 3 structures in the DFT code, with a search for lower electronic states (116 atoms): 2,428 s on 16 vCPUs (AMD EPYC).", "ωB97M-V single points on 3 structures in the DFT code, with a search for lower electronic states (116 atoms): 8,667 s on 16 vCPUs (AMD EPYC).", "r²SCAN+rVV10 search for saddles and their ends in the DFT code, with the learned potential PET-MAD choosing the steps, 2 runs (116 atoms): 928 to 988 s each on 16 vCPUs (AMD EPYC).", "rev-vdW-DF2 single points on 5 structures in the DFT code, with a search for lower electronic states (116 atoms): 833 s on 16 vCPUs (Intel Xeon).", "optB88-vdW single points on 5 structures in the DFT code, with a search for lower electronic states (116 atoms): 1,126 s on 16 vCPUs (Intel Xeon).", "HSE06-D3(BJ) single points on 5 structures in the DFT code, with a search for lower electronic states (116 atoms): 5,409 s on 16 vCPUs (Intel Xeon).", "ωB97M-V single points on 5 structures in the DFT code, with a search for lower electronic states (116 atoms): 33,920 s on 16 vCPUs (Intel Xeon).", "r²SCAN+rVV10 force constants by finite differences in the DFT code, 7 runs (105 to 116 atoms): 275 to 2,009 s each on 16 vCPUs (AMD EPYC, Intel Xeon).", "r²SCAN+rVV10 force constants by finite differences in the DFT code, 2 runs (11 atoms): 279 to 579 s each on 8 vCPUs (Intel Xeon).", "HSE06-D3(BJ) single point, with a search for lower electronic states (116 atoms): 1,583 s on 16 vCPUs (Intel Xeon).", "ωB97M-V single point, with a search for lower electronic states (116 atoms): 2,757 s on 16 vCPUs (Intel Xeon)."]}